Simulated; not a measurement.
{"series": "dissociative adsorption, as the site changes (reaction: GeH₄(g) → GeH₃* + H*; crystal: Ge; face: (001)-2×1; cover of the other sites: none)", "what_changes": "the site", "about": "These values are gathered from the members' own records, and the series may have further members that aren't given here. A pair of members is compared in the methods that have both. The methods disagree on it if two put it in opposite orders, each by more than any stated margin, and it's otherwise too close to tell if one is within that margin. Signs are counted likewise. A percentage is null where the mean size is within the margin. Agreement between methods doesn't show that they're right.", "quantities": [{"quantity": "the barrier from the lowest earlier minimum on the surface to the saddle, in eV", "methods_and_checks": ["Plane-wave PAW DFT on slabs in the DFT code, with no zero-point terms. A learned potential proposed the structures, r²SCAN+rVV10 converged them, and any other method is a single point on those. This sort of step missed our check against measurements. Against 3 measured activation energies of hydrides' and HCl's sticking on Si(001) and Ge(001), with zero-point terms added and the lowest of our mechanisms for each, r²SCAN+rVV10 was off by 0.33 eV on average (98% of their mean size), and too low in each. On the same structures the error was 0.26 eV (77%) in HSE06-D3(BJ), 0.21 eV (62%) in rev-vdW-DF2, 0.19 eV (57%) in RPBE. An apparent activation energy of sticking is only a rough measure of the saddle's energy from the gas. RPBE has no dispersion term, so can put a state that dispersion binds, as it does a large adsorbed molecule, far too high. The methods' agreement is therefore also counted without it."], "members": [{"member": "at neighbouring atoms of two dimers in one row (bare Ge and bare Ge)", "r²SCAN+rVV10": 0.63, "HSE06-D3(BJ)": 0.73, "rev-vdW-DF2": 0.6, "RPBE": 0.49}, {"member": "at the two atoms of one dimer (bare Ge and bare Ge)", "r²SCAN+rVV10": 0.62, "HSE06-D3(BJ)": 0.72, "rev-vdW-DF2": 0.67, "RPBE": 0.56}], "agreement": {"margin": 0.03, "all methods but RPBE": {"on_each_member's_sign": {"agree": 2, "disagree": 0}, "on_each_pair's_order": {"agree": 0, "disagree": 0, "too_close_to_tell": 1}}, "all methods": {"on_each_member's_sign": {"agree": 2, "disagree": 0}, "on_each_pair's_order": {"agree": 0, "disagree": 0, "too_close_to_tell": 1}}, "HSE06-D3(BJ) against r²SCAN+rVV10": {"on_each_member's_sign": {"agree": 2, "disagree": 0}, "on_each_pair's_order": {"agree": 0, "disagree": 0, "too_close_to_tell": 1}, "mean_difference": 0.1, "mean_absolute_difference_as_percent_of_the_mean_size": 16.0, "mean_absolute_difference_in_changes_between_members_as_percent_of_their_mean_size": null}, "rev-vdW-DF2 against r²SCAN+rVV10": {"on_each_member's_sign": {"agree": 2, "disagree": 0}, "on_each_pair's_order": {"agree": 0, "disagree": 0, "too_close_to_tell": 1}, "mean_difference": 0.01, "mean_absolute_difference_as_percent_of_the_mean_size": 6.4, "mean_absolute_difference_in_changes_between_members_as_percent_of_their_mean_size": null}, "RPBE against r²SCAN+rVV10": {"on_each_member's_sign": {"agree": 2, "disagree": 0}, "on_each_pair's_order": {"agree": 0, "disagree": 0, "too_close_to_tell": 1}, "mean_difference": -0.1, "mean_absolute_difference_as_percent_of_the_mean_size": 16.0, "mean_absolute_difference_in_changes_between_members_as_percent_of_their_mean_size": null}}}, {"quantity": "the largest rise on the whole way from the reactants to the products, any desorption included, in eV", "methods_and_checks": ["Plane-wave PAW DFT on slabs in the DFT code, with no zero-point terms. A learned potential proposed the structures, r²SCAN+rVV10 converged them, and any other method is a single point on those. This sort of step missed our check against measurements. Against 3 measured activation energies of hydrides' and HCl's sticking on Si(001) and Ge(001), with zero-point terms added and the lowest of our mechanisms for each, r²SCAN+rVV10 was off by 0.33 eV on average (98% of their mean size), and too low in each. On the same structures the error was 0.26 eV (77%) in HSE06-D3(BJ), 0.21 eV (62%) in rev-vdW-DF2, 0.19 eV (57%) in RPBE. An apparent activation energy of sticking is only a rough measure of the saddle's energy from the gas. RPBE has no dispersion term, so can put a state that dispersion binds, as it does a large adsorbed molecule, far too high. The methods' agreement is therefore also counted without it."], "members": [{"member": "at neighbouring atoms of two dimers in one row (bare Ge and bare Ge)", "r²SCAN+rVV10": 0.63, "HSE06-D3(BJ)": 0.73, "rev-vdW-DF2": 0.6, "RPBE": 0.67}, {"member": "at the two atoms of one dimer (bare Ge and bare Ge)", "r²SCAN+rVV10": 0.62, "HSE06-D3(BJ)": 0.72, "rev-vdW-DF2": 0.67, "RPBE": 0.73}], "agreement": {"margin": 0.03, "all methods but RPBE": {"on_each_member's_sign": {"agree": 2, "disagree": 0}, "on_each_pair's_order": {"agree": 0, "disagree": 0, "too_close_to_tell": 1}}, "all methods": {"on_each_member's_sign": {"agree": 2, "disagree": 0}, "on_each_pair's_order": {"agree": 0, "disagree": 0, "too_close_to_tell": 1}}, "HSE06-D3(BJ) against r²SCAN+rVV10": {"on_each_member's_sign": {"agree": 2, "disagree": 0}, "on_each_pair's_order": {"agree": 0, "disagree": 0, "too_close_to_tell": 1}, "mean_difference": 0.1, "mean_absolute_difference_as_percent_of_the_mean_size": 16.0, "mean_absolute_difference_in_changes_between_members_as_percent_of_their_mean_size": null}, "rev-vdW-DF2 against r²SCAN+rVV10": {"on_each_member's_sign": {"agree": 2, "disagree": 0}, "on_each_pair's_order": {"agree": 0, "disagree": 0, "too_close_to_tell": 1}, "mean_difference": 0.01, "mean_absolute_difference_as_percent_of_the_mean_size": 6.4, "mean_absolute_difference_in_changes_between_members_as_percent_of_their_mean_size": null}, "RPBE against r²SCAN+rVV10": {"on_each_member's_sign": {"agree": 2, "disagree": 0}, "on_each_pair's_order": {"agree": 0, "disagree": 0, "too_close_to_tell": 1}, "mean_difference": 0.075, "mean_absolute_difference_as_percent_of_the_mean_size": 12.0, "mean_absolute_difference_in_changes_between_members_as_percent_of_their_mean_size": null}}}, {"quantity": "the saddle's energy from the gas, in eV", "methods_and_checks": ["Plane-wave PAW DFT on slabs in the DFT code, with no zero-point terms. A learned potential proposed the structures, r²SCAN+rVV10 converged them, and any other method is a single point on those. This sort of step missed our check against measurements. Against 3 measured activation energies of hydrides' and HCl's sticking on Si(001) and Ge(001), with zero-point terms added and the lowest of our mechanisms for each, r²SCAN+rVV10 was off by 0.33 eV on average (98% of their mean size), and too low in each. On the same structures the error was 0.26 eV (77%) in HSE06-D3(BJ), 0.21 eV (62%) in rev-vdW-DF2, 0.19 eV (57%) in RPBE. An apparent activation energy of sticking is only a rough measure of the saddle's energy from the gas. RPBE has no dispersion term, so can put a state that dispersion binds, as it does a large adsorbed molecule, far too high. The methods' agreement is therefore also counted without it."], "members": [{"member": "at neighbouring atoms of two dimers in one row (bare Ge and bare Ge)", "r²SCAN+rVV10": 0.23, "HSE06-D3(BJ)": 0.24, "rev-vdW-DF2": 0.29, "RPBE": 0.67}, {"member": "at the two atoms of one dimer (bare Ge and bare Ge)", "r²SCAN+rVV10": 0.22, "HSE06-D3(BJ)": 0.22, "rev-vdW-DF2": 0.36, "RPBE": 0.73}], "agreement": {"margin": 0.03, "all methods but RPBE": {"on_each_member's_sign": {"agree": 2, "disagree": 0}, "on_each_pair's_order": {"agree": 0, "disagree": 0, "too_close_to_tell": 1}}, "all methods": {"on_each_member's_sign": {"agree": 2, "disagree": 0}, "on_each_pair's_order": {"agree": 0, "disagree": 0, "too_close_to_tell": 1}}, "HSE06-D3(BJ) against r²SCAN+rVV10": {"on_each_member's_sign": {"agree": 2, "disagree": 0}, "on_each_pair's_order": {"agree": 0, "disagree": 0, "too_close_to_tell": 1}, "mean_difference": 0.005, "mean_absolute_difference_as_percent_of_the_mean_size": 2.2, "mean_absolute_difference_in_changes_between_members_as_percent_of_their_mean_size": null}, "rev-vdW-DF2 against r²SCAN+rVV10": {"on_each_member's_sign": {"agree": 2, "disagree": 0}, "on_each_pair's_order": {"agree": 0, "disagree": 0, "too_close_to_tell": 1}, "mean_difference": 0.1, "mean_absolute_difference_as_percent_of_the_mean_size": 44.4, "mean_absolute_difference_in_changes_between_members_as_percent_of_their_mean_size": null}, "RPBE against r²SCAN+rVV10": {"on_each_member's_sign": {"agree": 2, "disagree": 0}, "on_each_pair's_order": {"agree": 0, "disagree": 0, "too_close_to_tell": 1}, "mean_difference": 0.475, "mean_absolute_difference_as_percent_of_the_mean_size": 211.1, "mean_absolute_difference_in_changes_between_members_as_percent_of_their_mean_size": null}}}, {"quantity": "the adsorption energy, in eV", "methods_and_checks": ["Plane-wave PAW DFT on slabs in the DFT code, with no zero-point terms. A learned potential proposed the structures, r²SCAN+rVV10 converged them, and any other method is a single point on those. This sort of step missed our check against measurements. Against 3 measured activation energies of hydrides' and HCl's sticking on Si(001) and Ge(001), with zero-point terms added and the lowest of our mechanisms for each, r²SCAN+rVV10 was off by 0.33 eV on average (98% of their mean size), and too low in each. On the same structures the error was 0.26 eV (77%) in HSE06-D3(BJ), 0.21 eV (62%) in rev-vdW-DF2, 0.19 eV (57%) in RPBE. An apparent activation energy of sticking is only a rough measure of the saddle's energy from the gas. RPBE has no dispersion term, so can put a state that dispersion binds, as it does a large adsorbed molecule, far too high. The methods' agreement is therefore also counted without it."], "members": [{"member": "at neighbouring atoms of two dimers in one row (bare Ge and bare Ge)", "r²SCAN+rVV10": -0.4, "HSE06-D3(BJ)": -0.5, "rev-vdW-DF2": -0.31, "RPBE": 0.18}, {"member": "at the two atoms of one dimer (bare Ge and bare Ge)", "r²SCAN+rVV10": -0.4, "HSE06-D3(BJ)": -0.5, "rev-vdW-DF2": -0.31, "RPBE": 0.17}], "agreement": {"margin": 0.03, "all methods but RPBE": {"on_each_member's_sign": {"agree": 2, "disagree": 0}, "on_each_pair's_order": {"agree": 0, "disagree": 0, "too_close_to_tell": 1}}, "all methods": {"on_each_member's_sign": {"agree": 0, "disagree": 2}, "on_each_pair's_order": {"agree": 0, "disagree": 0, "too_close_to_tell": 1}}, "HSE06-D3(BJ) against r²SCAN+rVV10": {"on_each_member's_sign": {"agree": 2, "disagree": 0}, "on_each_pair's_order": {"agree": 0, "disagree": 0, "too_close_to_tell": 1}, "mean_difference": -0.1, "mean_absolute_difference_as_percent_of_the_mean_size": 25.0, "mean_absolute_difference_in_changes_between_members_as_percent_of_their_mean_size": null}, "rev-vdW-DF2 against r²SCAN+rVV10": {"on_each_member's_sign": {"agree": 2, "disagree": 0}, "on_each_pair's_order": {"agree": 0, "disagree": 0, "too_close_to_tell": 1}, "mean_difference": 0.09, "mean_absolute_difference_as_percent_of_the_mean_size": 22.5, "mean_absolute_difference_in_changes_between_members_as_percent_of_their_mean_size": null}, "RPBE against r²SCAN+rVV10": {"on_each_member's_sign": {"agree": 0, "disagree": 2}, "on_each_pair's_order": {"agree": 0, "disagree": 0, "too_close_to_tell": 1}, "mean_difference": 0.575, "mean_absolute_difference_as_percent_of_the_mean_size": 143.8, "mean_absolute_difference_in_changes_between_members_as_percent_of_their_mean_size": null}}}, {"quantity": "the reaction energy, in eV", "methods_and_checks": ["Plane-wave PAW DFT on slabs in the DFT code, with no zero-point terms. A learned potential proposed the structures, r²SCAN+rVV10 converged them, and any other method is a single point on those. This sort of step missed our check against measurements. Against 3 measured activation energies of hydrides' and HCl's sticking on Si(001) and Ge(001), with zero-point terms added and the lowest of our mechanisms for each, r²SCAN+rVV10 was off by 0.33 eV on average (98% of their mean size), and too low in each. On the same structures the error was 0.26 eV (77%) in HSE06-D3(BJ), 0.21 eV (62%) in rev-vdW-DF2, 0.19 eV (57%) in RPBE. An apparent activation energy of sticking is only a rough measure of the saddle's energy from the gas. RPBE has no dispersion term, so can put a state that dispersion binds, as it does a large adsorbed molecule, far too high. The methods' agreement is therefore also counted without it."], "members": [{"member": "at neighbouring atoms of two dimers in one row (bare Ge and bare Ge)", "r²SCAN+rVV10": -1.46, "HSE06-D3(BJ)": -1.49, "rev-vdW-DF2": -1.12, "RPBE": -0.77}, {"member": "at the two atoms of one dimer (bare Ge and bare Ge)", "r²SCAN+rVV10": -1.64, "HSE06-D3(BJ)": -1.69, "rev-vdW-DF2": -1.27, "RPBE": -0.94}], "agreement": {"margin": 0.03, "all methods but RPBE": {"on_each_member's_sign": {"agree": 2, "disagree": 0}, "on_each_pair's_order": {"agree": 1, "disagree": 0}}, "all methods": {"on_each_member's_sign": {"agree": 2, "disagree": 0}, "on_each_pair's_order": {"agree": 1, "disagree": 0}}, "HSE06-D3(BJ) against r²SCAN+rVV10": {"on_each_member's_sign": {"agree": 2, "disagree": 0}, "on_each_pair's_order": {"agree": 1, "disagree": 0}, "mean_difference": -0.04, "mean_absolute_difference_as_percent_of_the_mean_size": 2.6, "mean_absolute_difference_in_changes_between_members_as_percent_of_their_mean_size": 11.1}, "rev-vdW-DF2 against r²SCAN+rVV10": {"on_each_member's_sign": {"agree": 2, "disagree": 0}, "on_each_pair's_order": {"agree": 1, "disagree": 0}, "mean_difference": 0.355, "mean_absolute_difference_as_percent_of_the_mean_size": 22.9, "mean_absolute_difference_in_changes_between_members_as_percent_of_their_mean_size": 16.7}, "RPBE against r²SCAN+rVV10": {"on_each_member's_sign": {"agree": 2, "disagree": 0}, "on_each_pair's_order": {"agree": 1, "disagree": 0}, "mean_difference": 0.695, "mean_absolute_difference_as_percent_of_the_mean_size": 44.8, "mean_absolute_difference_in_changes_between_members_as_percent_of_their_mean_size": 5.6}}}]}